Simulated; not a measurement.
{"formula": "CuMnP2Se6", "space_group": "C2", "property": "one free layer's structure and bands, and the energy to peel it off the crystal", "method": {"name": "r²SCAN+rVV10", "program": "dft", "known_error": "Layers with moments or a Hubbard U are all but untested against measurement, and in our tests of r²SCAN+rVV10 on others its exfoliation energies lay within the wide scatter of measurements for three crystals and 35% under the one measurement for a fourth, and of gapless layers only graphene has been compared, whose work function it put 0.3 eV too low."}, "notes": ["The layer's values leave out spin–orbit coupling.", "r²SCAN can give a metal moments that the real one lacks, so the layer's may be false, and so may the bands that it has with them.", "The layer was relaxed with about 14 Å of vacuum between its images, keeping its symmetry, and wasn't tested for distortions or unstable vibrations. Its cell is converged to about 0.3% by its stress, with any steps made between relaxations in fixed cells.", "The space group and the ground state are the bulk crystal's, as are the sizes of the errors in the later notes, though their warnings about the method hold for the layer too.", "The remaining notes are on the crystal's structure and ground state.", "Without a U, r²SCAN+rVV10 can turn an insulating sulfide or selenide with moments into a metal, as r²SCAN did GaV₄S₈ in our tests, though most such metals had no gap in HSE06 either.", "r²SCAN+rVV10 can give a metal moments that are too large, or that the real one lacks, and can choose the wrong order."], "caution": "Some of these results are doubtful; see the notes after them.", "values": {"exfoliation_energy_meV_per_Å2": 17.4, "exfoliation_energy_meV_per_atom": 59, "layer_band_gap_eV": 0.0, "layer_states_at_fermi_level_per_eV_per_atom": 0.18, "layer_band_overlap_eV": 0.04, "layer_gap_of_one_spin_eV": 1.6, "layer_work_function_eV": 5.48, "layer_magnetic_order": "ferrimagnetic", "layer_net_moment_μB_per_formula_unit": 4.0, "layer_thickness_between_outermost_nuclei_Å": 3.47, "layer_strain_when_freed_percent": {"least": -0.5, "greatest": 1.0}, "layer_spacing_in_the_crystal_Å": 6.68, "shortest_contact_between_layers_Å": 3.89}, "structure": {"free_layer": {"layer_group_in_its_standard_setting": "c211", "cell": {"a": 6.178, "b": 6.314, "gamma": 119.29}, "columns": ["element", "x", "y", "height_Å", "moment_within_its_sphere_μB"], "atoms": [["Cu", 0.9818, 0.9635, 0.0, -0.26], ["Mn", 0.6739, 0.3478, 0.0, 4.26], ["P", 0.328, 0.6729, -1.108, 0.02], ["P", 0.3449, 0.6729, 1.108, 0.02], ["Se", 0.6685, 0.6765, -1.736, -0.03], ["Se", 0.996, 0.3411, -1.689, -0.02], ["Se", 0.3146, 0.0085, -1.575, -0.04], ["Se", 0.6939, 0.0085, 1.575, -0.04], ["Se", 0.3451, 0.3411, 1.689, -0.02], ["Se", 0.008, 0.6765, 1.736, -0.03]], "relaxed_in": "r²SCAN+rVV10"}, "bulk_crystal": {"cell": {"a": 6.208, "b": 10.903, "c": 6.951, "beta": 105.96}, "sites": [["Cu", "2a", 0, 0, 0], ["Mn", "2a", 0, 0.6743, 0], ["P", "4c", 0.0552, 0.3392, 0.1659], ["Se", "4c", 0.2422, 0.8413, 0.2526], ["Se", "4c", 0.256, 0.5079, 0.2425], ["Se", "4c", 0.2524, 0.6702, 0.7497]], "relaxed_in": "r²SCAN+rVV10", "starting_structure": "a calculated one, made by putting other elements into a structure from the Materials Project or the Crystallography Open Database and relaxing it with the learned potential PET-OMat"}}, "ground_state": {"method": "r²SCAN+rVV10", "program": "dft", "energy_above_hull_meV_per_atom": 3, "magnetic_order": "ferromagnetic"}, "notes_on_the_results": {"notes": ["The layer's bands overlap only slightly, and the method makes gaps too narrow, so the real layer may have one.", "The layer is a half-metal, whose Fermi level lies in the gap of one spin.", "The free layer keeps the order of spins that it has within the crystal, though the crystal as a whole is ferromagnetic, and no other was tried.", "The shortest contact between the crystal's layers is P–Se, which may be partly a chemical bond, unlike those in the van der Waals crystals of our tests."]}, "run_times": {"this_property": ["r²SCAN+rVV10 single point, 9 runs (10 atoms, spin-polarised): from 23 s (81 k-points, cell with vacuum) to 1.9 min (810 k-points) on 16 vCPUs (AMD EPYC), summing to 10 min.", "r²SCAN+rVV10 relaxation in a fixed cell, 4 runs (10 atoms, 81 k-points, spin-polarised, cell with vacuum): from 41 s (6 steps) to 48 s (8 steps) on 16 vCPUs (AMD EPYC), summing to 2.9 min.", "r²SCAN+rVV10 single point with band energies, 4 runs (10 atoms, 81 k-points, spin-polarised, cell with vacuum): from 40 s (bands at 49 k-points) to 75 s (bands at 90 k-points) on 16 vCPUs (AMD EPYC), summing to 4.2 min.", "Together these used 4.6 vCPU-hours."]}}